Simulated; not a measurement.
{"formula": "CsNa3U4Mo2O20", "space_group": "P-1", "property": "orbital make-up of the electronic states", "method": {"name": "r²SCAN, with Löwdin's projections of the states", "program": "our DFT code", "known_error": "In our tests on 61 crystals, our DFT code and VASP agreed within 0.05 eV on a centre and 1 point on a share nine times in ten, but another choice of orbitals often changes a share by 10 to 60% of itself, and typically moves a centre by 0.1 eV, or by 0.3 for an early metal's d and 0.7 for a metal's p."}, "notes": ["Our DFT code projects the states on free atoms' orbitals, made orthogonal by Löwdin's method, and our own script averages over energy, so counts and shares are approximate.", "A shell's centre is the mean energy of the middle 80% of its filled states, over all its element's atoms, and its marks are the means around their 10% and 90% points. Its count includes its share of the bonds, so a formally empty shell has one too.", "What a shell has below the lowest energy that is counted, as in the 2s bands of N, O and F, is left out, so its count can be short.", "Energies are from the valence-band top, and states are counted down to −12 eV, or −17 for Cs 5p. A shell may have gaps between its marks, so its centre is a mean and needn't be a level. Weight in a distant band can pull a mark far out, and the centre too.", "In reality the 5f states of U are much changed by spin–orbit coupling and by correlation, which are left out, so their figures are only a rough guide.", "The shares of the highest filled and the lowest empty state are means over any states that are degenerate with them. Those within 0.3 eV can differ, since a flatter band nearby can outweigh that state.", "The rest of the states lies in shells that aren't named, such as most elements' outer s, or in no orbital, as between the atoms. Most metals' empty p shells aren't projected on, so their neighbours' counts and shares take in part of that weight.", "The empty d shell of Cs isn't projected on, so the other atoms' shares take in part of that weight.", "The d shell of U is wide enough to take in part of the neighbours' states, so its weight in the filled states can be too high.", "These states are calculated without spin–orbit coupling, which would split Cs 5p.", "The remaining notes are on the crystal's structure and ground state.", "Where empty 5f levels set the gap, that in r²SCAN can be far narrower than a hybrid functional's, and we haven't tested it against measurement.", "With spin–orbit coupling a gap in r²SCAN is usually too narrow, so it needn't be nearer the real one than the gap without."], "values": {"filled_shells": {"Cs 5p": {"electrons_per_atom": 6.0, "centre_eV": -6.7, "lower_mark_eV": -6.8, "upper_mark_eV": -6.0}, "U 6d": {"electrons_per_atom": 1.7, "centre_eV": -3.52, "lower_mark_eV": -4.8, "upper_mark_eV": -2.3}, "U 5f": {"electrons_per_atom": 2.5, "centre_eV": -1.99, "lower_mark_eV": -3.3, "upper_mark_eV": -0.6}, "Mo 4d": {"electrons_per_atom": 3.4, "centre_eV": -4.65, "lower_mark_eV": -5.5, "upper_mark_eV": -3.3}, "O 2p": {"electrons_per_atom": 4.6, "centre_eV": -2.6, "lower_mark_eV": -4.6, "upper_mark_eV": -1.0}}, "shares_within_0.3_eV_of_the_valence_band_top_percent": {"O 2p": 72, "U 5f": 18, "the rest": 9}, "shares_within_0.3_eV_of_the_conduction_band_bottom_percent": {"U 5f": 93, "Mo 4d": 3, "O 2p": 3, "U 6d": 1, "the rest": 1}, "shares_of_the_highest_filled_state_percent": {"O 2p": 70, "U 5f": 20, "the rest": 9}, "shares_of_the_lowest_empty_state_percent": {"U 5f": 97, "O 2p": 1, "Mo 4d": 1}}, "structure": {"cell": {"a": 6.509, "b": 6.915, "c": 11.394, "alpha": 84.61, "beta": 76.43, "gamma": 80.3}, "sites": [["Cs", "1a", 0, 0, 0], ["Na", "1b", 0, 0, 0.5], ["Na", "2i", 0.0559, 0.4773, 0.6663], ["U", "2i", 0.462, 0.7641, 0.2454], ["U", "2i", 0.4932, 0.258, 0.4345], ["Mo", "2i", 0.3928, 0.3214, 0.1008], ["O", "2i", 0.1249, 0.4041, 0.116], ["O", "2i", 0.1741, 0.7703, 0.3002], ["O", "2i", 0.1978, 0.3081, 0.4675], ["O", "2i", 0.2129, 0.7871, 0.6084], ["O", "2i", 0.2528, 0.2474, 0.8149], ["O", "2i", 0.4085, 0.0635, 0.1289], ["O", "2i", 0.4379, 0.6618, 0.0521], ["O", "2i", 0.4565, 0.4214, 0.6033], ["O", "2i", 0.4653, 0.9574, 0.3929], ["O", "2i", 0.4837, 0.3895, 0.2271]], "relaxed_in": "r²SCAN", "starting_structure": "a calculated one from the Materials Project"}, "ground_state": {"method": "r²SCAN", "program": "our DFT code", "energy_above_hull_meV_per_atom": 0, "magnetic_order": "none"}, "notes_on_the_results": {"notes": ["The highest energy at which Cs 5p holds most of the states is −6.60 eV, and the next band begins 0.90 eV above that."]}, "run_times": {"this_property": ["Our DFT code, r²SCAN single point with density of states (30 atoms, 48 k-points, 360-point k-mesh for the density of states): 1.8 min on 16 vCPUs (AMD EPYC)."]}}